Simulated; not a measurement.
{"material": "amorphous SiO₂/largely crystalline HfO₂ with an oxide layer of 75% Sr and 25% Tc", "family": "dipole layers between amorphous silica and largely crystalline hafnia", "design": {"dopant": "Tc", "codopant": "Sr", "share": 75}, "added_cations_1e14_per_cm2": {"Sr": 5.44, "Tc": 1.81}, "method": "Learned potentials made this structure. NEP89 quenched the two films, and PET-MAD relaxed them, and then, with every mass set to 25 u, melted the middle of the stack at 5000 K, held it at 3200 K for 4.5 ps, cooled it to 1400 K in 9 ps and then to 100 K, and relaxed it. r²SCAN at 500 eV (PAW, Γ point, dipole correction) then relaxed it for up to 12 steps, towards 0.12 eV/Å. Atoms tagged 0 stayed where the potentials put them, and those tagged 2 moved as one body. The undoped stacks' and crystalline oxides' values were calculated beforehand in the DFT code, with the same PAW files. A threshold shift is the vacuum step of a blank, which is the same stack with a layer of HfO₂, less this stack's. In trials with Tc alone, no chain of bonds joined the silica to the hafnia in 8 of 11 cells. The shift of such a cell is that of two separate faces with the oxide between them, and not of a bonded gate stack.", "check_against_measurements": "This method missed its check: for six elements, differences between mean shifts were 0.32 V off, where 0.25 was allowed and predicting no change gives 0.44. That supports a large change's direction, and not its size. The other quantities are unchecked. Measured with Sr alone, in other stacks: the most negative of five caps of unknown dose (Kirsch et al., Applied Physics Letters, 2008), whose shifts were 0.25 to 0.6 V in size (Sivasubramani et al., VLSI Symposium 2007). No measured shift was compared for Tc.", "limits": "There is no silicon channel, gate metal or fixed charge, and the layer was put at the interface by hand. The potentials have no explicit long-range electrostatics. PET-MAD's energies favour large dipoles more than r²SCAN's do, so it probably exaggerates differences between layers. The slab's free faces can set its gap. The melt's height is fixed by an assumed volume for each oxide, which the added thickness mostly repeats.", "note": "This is one small glass. Its step scatters from glass to glass by 0.6 to 1.2 V, depending on the layer, so only the mean of many is a prediction. A state's shares are as the DFT code divides it among the atoms, and another division would give other shares.", "zero_of_the_shifts": "The blank only adds HfO₂ to HfO₂, which should shift nothing, yet its vacuum step lies 0.26 ± 0.05 V from that of the stack with no layer, for an unknown cause. So the zero of these shifts is unsure by about that much, and those from the blank were mostly more negative than the measured ones.", "threshold_shift_of_all_cells_V": {"mean": -0.883, "standard_error": 0.09, "cells": 110, "mean_from_the_stack_with_no_layer": -0.602}, "r2SCAN": {"vacuum_step_hafnia_less_silica_eV": -1.703, "slab_gap_eV": 0.656, "highest_filled_state_shares": {"Si": 0.05, "O": 0.94, "Hf": 0.0, "Sr": 0.01, "Tc": 0.0}, "lowest_empty_state_shares": {"Si": 0.0, "O": 0.47, "Hf": 0.01, "Sr": 0.02, "Tc": 0.5}, "threshold_shift_V": 0.098, "largest_force_left_eV_per_angstrom": 2.475, "dopants": {"Sr": {"effective_coordination_number": 4.96, "oxygen_bond_angstrom": 2.462, "share_of_its_oxygens_on_Si": 0.68, "share_of_its_oxygens_on_Hf": 0.43}, "Tc": {"effective_coordination_number": 4.22, "oxygen_bond_angstrom": 1.742, "share_of_its_oxygens_on_Si": 0.11, "share_of_its_oxygens_on_Hf": 0.44}}, "Si_O_Si_bridges": 40, "oxygens_on_one_Si": 16, "O_O_bonds": 0}, "structure_from_the_learned_potentials": {"cell_angstrom": [10.5, 10.5, 30.0], "elements": "Si Si O O Si O O Si O Si Si Si O O O O Si Si O O O O Si O O O O O Si O Si O O O O O Si O Si O Si O O O O O O O O O Si O Si Si Si Si O Si O O O O O Si Si O O O O O O Si O Hf O Hf O O O O O O O O O Hf O Hf Hf O O O O O O Hf Hf O Hf Hf O O O O O O Hf Hf O Hf Hf Hf O O Hf O Hf O O Hf O Hf O O Hf Hf O Hf O O O O O O Hf O O O O Hf O Hf O O O O O Sr O O Sr Sr O Tc O O O O O Sr Sr O Sr O Tc", "tags": "011000010001101000101101010110100101011010111000000101110001111011010101222121111121211212211212111121122221112122212222222212112221112211221111111111111111111111111", "positions_angstrom": [[4.136, 7.156, 6.425], [4.812, 9.543, 13.065], [4.129, 2.35, 10.754], [8.192, 3.64, 8.744], [0.783, 10.255, 6.077], [3.46, 0.611, 9.109], [5.888, 6.121, 8.644], [3.019, 4.917, 12.579], [10.328, 5.417, 8.022], [1.398, 2.364, 6.571], [1.23, 7.497, 5.996], [5.251, 6.575, 13.437], [4.374, 10.398, 11.747], [1.045, 3.868, 6.147], [4.458, 2.164, 18.752], [9.166, 0.664, 8.942], [3.33, 0.616, 7.502], [4.938, 7.411, 9.041], [4.117, 5.417, 13.735], [4.761, 0.127, 6.963], [3.923, 10.137, 14.348], [8.537, 6.892, 13.279], [5.347, 4.935, 7.622], [3.94, 8.599, 16.73], [4.253, 4.158, 8.531], [6.035, 6.911, 14.8], [7.31, 9.97, 7.178], [0.862, 10.228, 9.456], [0.298, 9.097, 10.428], [4.71, 5.647, 6.306], [7.755, 3.736, 10.329], [0.608, 2.029, 7.952], [0.932, 1.259, 5.442], [0.404, 2.065, 10.598], [3.703, 7.352, 7.984], [3.756, 4.761, 11.136], [5.804, 9.42, 7.246], [6.153, 3.965, 10.323], [7.866, 5.517, 12.675], [8.168, 1.87, 6.797], [0.203, 1.225, 9.306], [9.794, 10.191, 6.674], [2.221, 10.351, 16.516], [4.466, 7.942, 12.972], [1.499, 6.246, 9.748], [0.265, 6.257, 5.553], [1.03, 7.616, 7.626], [5.348, 8.243, 6.178], [2.071, 10.156, 7.096], [5.714, 8.797, 8.75], [7.937, 3.423, 7.17], [6.048, 0.733, 9.858], [8.584, 0.428, 7.42], [4.684, 3.579, 17.928], [4.572, 3.774, 10.13], [2.46, 7.043, 10.775], [6.418, 3.913, 6.993], [10.377, 4.962, 6.46], [2.784, 7.264, 5.568], [2.176, 6.291, 12.232], [2.237, 3.677, 13.163], [8.43, 5.068, 11.169], [6.307, 2.63, 14.489], [0.256, 6.779, 8.791], [4.558, 0.827, 10.316], [4.036, 7.324, 10.41], [2.973, 2.084, 6.872], [9.946, 7.864, 9.656], [0.846, 8.879, 5.226], [8.19, 4.278, 13.673], [8.918, 4.305, 6.215], [3.775, 10.04, 16.028], [3.6, 0.468, 24.71], [10.22, 7.465, 23.246], [6.086, 2.216, 22.946], [6.993, 8.266, 18.31], [6.083, 5.715, 22.954], [4.912, 7.359, 21.157], [9.711, 0.564, 20.993], [4.402, 3.899, 21.105], [0.926, 5.845, 14.816], [6.436, 9.594, 13.369], [0.834, 9.214, 22.954], [9.592, 5.552, 18.89], [0.832, 5.716, 22.96], [9.462, 9.2, 20.24], [5.591, 9.578, 18.921], [2.307, 2.216, 24.338], [2.23, 9.027, 18.212], [8.848, 3.964, 24.715], [8.809, 2.221, 22.751], [7.041, 1.538, 19.778], [7.247, 8.83, 16.438], [3.562, 2.223, 22.754], [9.39, 6.568, 16.432], [10.219, 3.966, 23.243], [0.628, 4.001, 19.408], [6.3, 5.946, 12.389], [8.623, 2.32, 20.567], [3.58, 2.103, 20.612], [6.084, 9.215, 22.951], [8.265, 9.821, 18.672], [10.002, 4.025, 21.124], [3.56, 9.214, 22.758], [3.598, 3.965, 24.713], [8.806, 5.715, 22.758], [2.306, 5.714, 24.343], [4.284, 9.19, 20.484], [1.856, 5.391, 20.08], [7.615, 8.366, 14.552], [2.305, 9.214, 24.342], [6.25, 1.038, 18.057], [8.848, 0.468, 24.705], [8.847, 7.466, 24.716], [7.555, 9.214, 24.339], [2.849, 10.286, 19.6], [10.223, 0.466, 23.238], [6.407, 3.964, 24.764], [3.557, 5.715, 22.756], [7.556, 2.216, 24.335], [3.597, 7.465, 24.711], [4.972, 0.466, 23.24], [6.409, 0.468, 24.764], [1.157, 3.964, 24.77], [8.826, 5.977, 20.7], [7.554, 5.714, 24.341], [9.159, 1.868, 14.315], [3.707, 5.771, 20.472], [1.16, 0.467, 24.764], [1.157, 7.468, 24.774], [6.406, 7.466, 24.767], [0.853, 4.445, 17.238], [4.772, 0.534, 21.181], [9.399, 2.862, 18.805], [4.969, 3.965, 23.239], [8.809, 9.212, 22.756], [7.564, 4.384, 20.173], [6.821, 6.255, 17.872], [0.835, 2.217, 22.951], [4.969, 7.463, 23.24], [7.669, 1.424, 16.461], [7.862, 4.572, 18.188], [7.903, 7.679, 20.067], [1.807, 2.525, 19.921], [0.32, 9.156, 18.753], [1.675, 8.44, 11.089], [3.939, 3.788, 16.534], [9.675, 10.364, 16.741], [9.387, 9.131, 14.732], [8.214, 2.533, 11.244], [4.449, 6.292, 16.606], [7.841, 0.261, 11.224], [8.503, 3.939, 16.255], [0.475, 5.966, 16.461], [9.89, 9.507, 11.658], [4.426, 4.967, 18.735], [1.553, 7.158, 17.112], [4.839, 0.665, 16.524], [10.183, 7.469, 21.142], [0.294, 7.933, 13.262], [3.829, 2.45, 14.64], [3.281, 7.695, 19.32], [10.291, 3.272, 12.384], [6.294, 3.276, 17.669], [7.896, 2.716, 15.126]]}, "structure_after_r2SCAN": {"cell_angstrom": [10.5, 10.5, 30.0], "elements": "Si Si O O Si O O Si O Si Si Si O O O O Si Si O O O O Si O O O O O Si O Si O O O O O Si O Si O Si O O O O O O O O O Si O Si Si Si Si O Si O O O O O Si Si O O O O O O Si O Hf O Hf O O O O O O O O O Hf O Hf Hf O O O O O O Hf Hf O Hf Hf O O O O O O Hf Hf O Hf Hf Hf O O Hf O Hf O O Hf O Hf O O Hf Hf O Hf O O O O O O Hf O O O O Hf O Hf O O O O O Sr O O Sr Sr O Tc O O O O O Sr Sr O Sr O Tc", "tags": "011000010001101000101101010110100101011010111000000101110001111011010101222121111121211212211212111121122221112122212222222212112221112211221111111111111111111111111", "positions_angstrom": [[4.136, 7.156, 6.425], [4.881, 9.735, 13.021], [4.119, 2.418, 10.736], [8.192, 3.64, 8.744], [0.783, 10.255, 6.077], [3.46, 0.611, 9.109], [5.888, 6.121, 8.644], [3.047, 5.107, 12.532], [10.328, 5.417, 8.022], [1.398, 2.364, 6.571], [1.23, 7.497, 5.996], [5.351, 6.803, 13.262], [4.405, 10.511, 11.689], [1.045, 3.868, 6.147], [3.826, 2.877, 18.592], [9.166, 0.664, 8.942], [3.33, 0.616, 7.502], [4.938, 7.411, 9.041], [4.238, 5.626, 13.584], [4.761, 0.127, 6.963], [4.039, 10.374, 14.302], [8.687, 7.197, 12.996], [5.347, 4.935, 7.622], [4.563, 8.953, 16.567], [4.253, 4.158, 8.531], [6.174, 7.113, 14.606], [7.31, 9.97, 7.178], [0.881, 10.266, 9.337], [0.273, 9.156, 10.294], [4.71, 5.647, 6.306], [7.745, 3.837, 10.3], [0.608, 2.029, 7.952], [0.932, 1.259, 5.442], [0.386, 2.056, 10.611], [3.703, 7.352, 7.984], [3.73, 4.846, 11.088], [5.804, 9.42, 7.246], [6.144, 4.062, 10.361], [7.953, 5.866, 12.404], [8.168, 1.87, 6.797], [0.198, 1.245, 9.297], [9.794, 10.191, 6.674], [2.325, 10.39, 16.395], [4.462, 8.152, 12.959], [1.491, 6.267, 9.765], [0.265, 6.257, 5.553], [1.03, 7.616, 7.626], [5.348, 8.243, 6.178], [2.071, 10.156, 7.096], [5.714, 8.797, 8.75], [7.937, 3.423, 7.17], [6.06, 0.865, 9.78], [8.584, 0.428, 7.42], [4.122, 4.24, 17.743], [4.57, 3.835, 10.127], [2.456, 7.141, 10.724], [6.418, 3.913, 6.993], [10.377, 4.962, 6.46], [2.784, 7.264, 5.568], [2.217, 6.488, 12.228], [2.199, 3.94, 13.172], [8.468, 5.234, 10.968], [6.139, 3.171, 14.089], [0.256, 6.779, 8.791], [4.574, 0.915, 10.265], [4.045, 7.383, 10.411], [2.973, 2.084, 6.872], [9.925, 7.887, 9.607], [0.846, 8.879, 5.226], [8.2, 4.65, 13.468], [8.918, 4.305, 6.215], [3.911, 10.322, 15.984], [2.904, 1.423, 24.486], [9.524, 8.421, 23.023], [5.39, 3.172, 22.722], [6.198, 9.02, 17.858], [5.388, 6.671, 22.73], [4.206, 8.264, 20.917], [9.03, 1.477, 20.75], [3.795, 4.831, 20.873], [0.652, 6.357, 14.668], [6.505, 9.743, 13.251], [0.139, 10.169, 22.73], [9.014, 6.435, 18.656], [0.136, 6.672, 22.736], [8.633, 10.132, 19.975], [4.939, 10.442, 18.838], [1.611, 3.172, 24.114], [1.395, 9.748, 18.129], [8.153, 4.92, 24.491], [8.113, 3.177, 22.527], [6.309, 2.478, 19.906], [7.411, 9.282, 16.192], [2.866, 3.178, 22.53], [8.904, 7.075, 16.013], [9.524, 4.921, 23.02], [-0.009, 4.873, 19.248], [6.386, 6.306, 12.136], [7.981, 3.238, 20.436], [2.932, 3.06, 20.42], [5.389, 10.17, 22.727], [7.344, 10.926, 18.434], [9.354, 4.955, 20.92], [2.865, 10.169, 22.534], [2.902, 4.921, 24.489], [8.111, 6.67, 22.534], [1.61, 6.67, 24.119], [3.573, 10.098, 20.264], [1.236, 6.265, 19.858], [7.766, 8.55, 14.394], [1.61, 10.17, 24.118], [5.831, 1.756, 18.156], [8.153, 1.424, 24.481], [8.151, 8.421, 24.493], [6.859, 10.17, 24.115], [2.046, 11.058, 19.38], [9.527, 1.422, 23.014], [5.711, 4.92, 24.54], [2.861, 6.67, 22.533], [6.861, 3.172, 24.111], [2.901, 8.42, 24.488], [4.277, 1.422, 23.016], [5.714, 1.423, 24.54], [0.461, 4.92, 24.546], [8.15, 6.927, 20.426], [6.859, 6.67, 24.118], [9.01, 2.379, 14.42], [3.096, 6.649, 20.178], [0.464, 1.422, 24.541], [0.461, 8.423, 24.55], [5.711, 8.422, 24.543], [0.23, 5.052, 17.05], [4.005, 1.442, 20.964], [8.716, 3.74, 18.625], [4.273, 4.921, 23.015], [8.113, 10.167, 22.532], [6.934, 5.326, 19.963], [6.254, 6.984, 17.604], [0.139, 3.173, 22.727], [4.274, 8.419, 23.017], [7.177, 2.258, 16.289], [7.303, 5.334, 17.985], [7.209, 8.569, 19.655], [1.144, 3.379, 19.712], [-0.543, 10.014, 18.452], [1.672, 8.544, 10.959], [3.528, 4.302, 16.264], [8.882, 11.025, 16.42], [9.445, 9.504, 14.543], [8.21, 2.688, 11.277], [4.238, 6.683, 16.134], [7.842, 0.394, 11.175], [7.918, 4.687, 16.02], [0.004, 6.563, 16.217], [9.894, 9.651, 11.51], [3.734, 5.683, 18.42], [0.94, 7.818, 16.951], [4.693, 1.158, 16.425], [9.44, 8.474, 20.885], [0.485, 8.405, 13.173], [3.764, 2.697, 14.567], [2.621, 8.512, 19.026], [10.297, 3.418, 12.302], [5.76, 4.004, 17.617], [7.638, 3.336, 14.926]]}, "run_times": ["melt and quench of 2 cells with the learned potential PET-MAD, 64 runs (165 atoms): 2,570 to 5,866 s each on 4 vCPUs (AMD EPYC, Intel Xeon).", "r²SCAN relaxation, 127 runs (165 atoms): 171 to 1,228 s each on 16 vCPUs (AMD EPYC, Intel Xeon).", "HSE06 single point, 4 runs (165 atoms): 699 to 2,235 s each on 16 vCPUs (AMD EPYC, Intel Xeon)."]}